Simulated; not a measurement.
{"formula": "SnNbS2", "space_group": "P-6m2", "property": "optical response and colour of a metal", "method": {"name": "r²SCAN", "program": "dft", "known_error": "In our tests on 21 metals, its reflectance near 633 nm missed the measured one by 4 percentage points in the median, but by 19 to 28 in copper, TiN and AuAl₂, and in an earlier test by 38 in VN."}, "notes": ["The spectrum is that of independent particles, without local fields or spin–orbit coupling. The free electrons' damping isn't calculated, but taken as 0.1 eV. The transitions between bands are smeared by 0.1 eV, and their lifetimes, which would smooth peaks and dips, are left out.", "A reflectance is a flat surface's at normal incidence, and the colour is that of its mirror reflection in daylight. They and ε are means over polarisations. The film is free-standing and has that mean ε, and the sunlight is AM1.5G. The sphere is far smaller than the wavelength, and a value for a range is a mean over photon energy. The dip is the lowest clear local minimum from 390 to 750 nm, and its place is only rough.", "The lowest plasmon is taken as the first energy at which ε₁ rises through zero with an ε₂ under 2, or under 5 if that zero is sharp. The strongest peak of energy loss can lie far higher. Over 8 eV ε₁ often grazes zero, so the plasmon can be many eV wide, and another zero could have counted. Its energy hasn't been tested against measurement."], "structure": {"cell": {"a": 3.352, "c": 8.339}, "sites": [["Sn", "1a", 0, 0, 0], ["Nb", "1b", 0, 0, 0.5], ["S", "2h", "1/3", "2/3", 0.3133]], "relaxed_in": "r²SCAN", "starting_structure": "a calculated one from the Alexandria database"}, "values": {"unscreened_plasma_energy_of_free_electrons_eV": 3.89, "least_unscreened_plasma_energy_over_polarisations_eV": 1.95, "polarisation_of_plasmon_and_onset": "across c", "lowest_plasmon_eV": 19.65, "interband_onset_eV": null, "reflectance_percent": {"450 nm": 42, "550 nm": 44, "633 nm": 47, "650 nm": 48}, "permittivity_at_633_nm": {"ε1": 2.9, "ε2": 14}, "dip_in_reflectance": {"wavelength_nm": 460, "reflectance_percent": 42}, "interband_ε2": {"0.5 eV": 16, "0.75 eV": 4.8, "1 eV": 11, "1.25 eV": 16, "1.5 eV": 13, "2 eV": 13, "3 eV": 17, "5 eV": 15}, "colour_CIELAB": {"L*": 72, "a*": 1, "b*": 1, "C*": 1}, "sunlight_absorbed_by_an_opaque_piece_percent": 52, "daylight_through_a_10_nm_film_percent": 32, "width_of_hyperbolic_range_eV": 0.22, "absorption_of_a_small_sphere_in_water_um2_per_um3": {"400 to 700 nm": 12, "700 to 1350 nm": 5.3}, "mean_interband_ε2_from_800_to_2500_nm": 11}, "ground_state": {"method": "r²SCAN", "program": "dft", "energy_above_hull_meV_per_atom": 106, "magnetic_order": "none"}, "notes_on_the_results": {"notes": ["The free electrons' plasma energy is 3.89 eV (4.6 across c and 2.0 along c). The plasmon is given for light polarised across c, where the crystal conducts best. That polarisation's ε₁ first rises through zero at 0.93 eV, but with an ε₂ of 11 that is too damped to count as a plasmon. The lowest zero that is sharp, or has little loss, is the plasmon at 19.65 eV.", "Up to 8 eV, the mean ε₂ of the transitions between bands has local peaks of 22 at 1.7 eV, 17 at 3.0 eV and 16 at 4.9 eV. For light polarised across c, the ε₂ of the transitions between bands is already over 1 at 0.3 eV, the lowest energy that is looked at, so no onset is given. A clear window, in which it stays under 1 just above the plasmon, is looked for only where the plasmon lies under 5 eV.", "At 633 nm, by axis, ε is −1.0 + 17i across c and 11 + 8.0i along c. Depending on the polarisation, it reflects 53% across c and 35% along c, a contrast of 18 points.", "Between 0.5 and 5 eV, a small sphere of it in water absorbs with its most prominent peak at 4.17 eV, where its cross-section for each volume is 35 μm² per μm³ and ε is 0.40 + 8.5i for the polarisation that absorbs most. The sphere's plasmon needs ε₁ near −3.5 and a small ε₂.", "From 0.62 eV to 0.84 eV the crystal is hyperbolic: ε₁ is negative for one polarisation and positive for another, and in both larger in size than ε₂. The loss matters least at 0.70 eV, where ε is −31 + 13i across c and 8.3 + 3.5i along c. Its lower end is set by the positive ε₁, and just beyond it ε is 4.5 + 4.6i along c. Its upper end is set by the negative ε₁, and just beyond it ε is −8.8 + 9.2i across c.", "The remaining notes are on the crystal's structure and ground state.", "Another structure of this formula, a measured one (COD 1524323) in space group P6_3/mmc, lies 106 meV per atom below the crystal."]}, "run_times": {"this_property": ["r²SCAN single point with independent-particle optics (4 atoms, 1,014 k-points, 49 bands, k·p interpolation between the k-points): 39 s on 4 vCPUs (Intel Xeon)."]}}